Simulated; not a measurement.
{"formula": "Sc3MgCo", "space_group": "P2_1/m", "property": "relaxed structure and formation energy", "method": {"name": "r²SCAN", "program": "dft", "known_error": "On magnetic metals in our tests, it missed measured formation enthalpies by 0.08 eV per atom and volumes by 2% on average. Its competing phases and elements may have used any of our builds. Put on one zero, their energies agreed within 0.13 meV per atom in nine of ten, but about one magnetic run in fifty ended in another state."}, "notes": ["A learned potential took the relaxation's first steps, and DFT finished it. No distortion of lower symmetry was looked for, except any that an order of spins or orbitals brings, so the crystal may be unstable against one.", "The hull is built from a list of measured and predicted phases of these elements, in the same method. Most of those were relaxed by a learned potential and then loosely by DFT, which in a few left the potential's cell as it was.", "In our tests the cohesive energies of 22 transition metals missed by 0.4 eV per atom on average, and a compound carries its elements' errors in proportion.", "The states at the Fermi level are averaged over about 0.1 eV.", "A label such as Sc1 counts that element's sites, in the structure's order.", "The formation energy is relative to hcp Sc (ferromagnetic in r²SCAN, unlike the real metal; the moments lower that metal by about 40 meV per Sc atom), hcp Mg and ferromagnetic fcc Co (lower in r²SCAN than its usual form).", "Our list of phases has no other structure of this formula, so none was compared.", "r²SCAN puts the magnetic metals Cr, Fe and Co too low in energy beside many of their compounds, so one that has been made can seem unstable, most of all where that element is among its competing phases. In our tests, the formation energies of CoSb, Co₂P, Zr₂Co, HfCo₂, FeGe, FeSi and Cr₃Si lay about 0.1 to 0.2 eV per atom above measured ones, but those of Pt's alloys with Cr or Fe (CrPt₃, FePt, FePt₃ and Fe₃Pt) lay about as far below.", "r²SCAN can give a metal moments that are too large, or that the real one lacks, and can choose the wrong order."], "caution": "Some of these results are doubtful; see the notes after them.", "values": {"formation_energy_eV_per_atom": -0.046, "energy_above_hull_meV_per_atom": 136, "cohesive_energy_eV_per_atom": 3.75, "band_gap_eV": 0.0, "states_at_fermi_level_per_eV_per_atom": 0.74, "unenhanced_sommerfeld_coefficient_mJ_per_K2_per_mol_of_atoms": 1.74, "density_g_per_cm3": 3.36, "volume_Å3_per_atom": 21.58, "magnetic_order": "ferromagnetic", "kind_of_order_is_decided_in_this_method": false, "net_moment_μB_per_formula_unit": 1.25, "dimensions_of_bonding": 3, "is_polar": false, "nearest_neighbours_Å": {"Co–Co": 2.39, "Sc–Co": 2.54, "Sc–Mg": 3.1}, "neighbours": {"Sc1": "1 Co at 2.85 Å, 2 Mg at 3.10 Å and 9 Sc at 3.13 to 3.45 Å", "Sc2": "3 Co (2 at 2.54 and 1 at 2.85 Å, the nearest two 82° apart), 3 Mg (1 at 3.11 and 2 at 3.21 Å) and 8 Sc at 3.13 to 3.59 Å", "Sc3": "3 Co (2 at 2.57 and 1 at 3.22 Å, the nearest two 81° apart), 2 Mg at 3.24 Å and 9 Sc at 3.33 to 3.67 Å", "Mg": "7 Sc at 3.10 to 3.24 Å and 4 Mg (2 at 3.18 and 2 at 3.33 Å)", "Co": "2 Co at 2.39 Å and 7 Sc (6 at 2.54 to 2.85 and 1 at 3.22 Å)"}, "lowest_mixture_of_other_formulas": [{"formula": "Sc2MgCo", "space_group": "P4/mmm", "share_of_atoms": 0.8, "formation_energy_eV_per_atom": -0.228, "structure_is_by_analogy": true}, {"formula": "Sc", "share_of_atoms": 0.2}], "energy_above_that_mixture_meV_per_atom": 136}, "structure": {"cell": {"a": 8.211, "b": 3.326, "c": 8.83, "beta": 116.51}, "sites": [["Sc", "2e", 0.0207, 0.25, 0.1755], ["Sc", "2e", 0.6405, 0.25, 0.788], ["Sc", "2e", 0.7848, 0.25, 0.459], ["Mg", "2e", 0.3217, 0.25, 0.8869], ["Co", "2e", 0.3842, 0.25, 0.4392]], "relaxed_in": "r²SCAN", "before_relaxation": {"source": "a calculated one from the Alexandria database", "space_group": "P2_1/m", "cell": {"a": 8.032, "b": 3.448, "c": 8.711, "beta": 116.66}, "sites": [["Sc", "2e", 0.033, 0.25, 0.1771], ["Sc", "2e", 0.6288, 0.25, 0.7851], ["Sc", "2e", 0.7794, 0.25, 0.4636], ["Mg", "2e", 0.3092, 0.25, 0.885], ["Co", "2e", 0.3877, 0.25, 0.4352]]}}, "notes_on_the_results": {"notes": ["The magnetic order is undecided, since the lowest states are too close to rank with confidence."]}, "run_times": {"relaxation_and_ground_state": ["The learned potential PET-OMat, first guess at the structure, which DFT may not use (10 atoms): 7 s on 4 vCPUs (AMD EPYC).", "r²SCAN single point, 2 runs (10 atoms): 31 s (210 k-points, light settings) and 69 s (48 k-points, spin-polarised) on 4 vCPUs (Intel Xeon).", "r²SCAN single point, 20 runs (spin-polarised): from 11 s (10 atoms, 240 k-points, light settings) to 4.3 min (40 atoms, 70 k-points, light settings) on 16 vCPUs (Intel Xeon), summing to 18 min.", "r²SCAN relaxation, 3 runs (spin-polarised): from 32 s (10 atoms, 180 k-points, 6 steps) to 1.7 min (20 atoms, 96 k-points, 7 steps) on 16 vCPUs (Intel Xeon), summing to 3.2 min.", "r²SCAN single point with band energies (10 atoms, 432 k-points, bands at 290 k-points, spin-polarised): 55 s on 16 vCPUs (Intel Xeon).", "Together these used 6.1 vCPU-hours."]}}